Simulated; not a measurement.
{"formula": "V3CrMn2", "space_group": "P4/mmm", "property": "Bader charges", "method": {"name": "r²SCAN, with Bader's analysis of the density", "program": "our DFT code", "known_error": "In our tests on over 100 crystals, our DFT code's and VASP's mean charges of an element differed by 0.01 e in the median, and by about 0.3 e at most, in perchlorates, where our DFT code's match a calculation with all the electrons."}, "notes": ["Sites are numbered by element in the order of the structure's list, and are given only where an element's atoms differ by 0.05 e or more.", "A Bader charge is not an oxidation state: in a salt it's usually smaller, and in an alloy it also counts how the atoms share the space.", "Our own script averages the atoms' charges, and gives any maximum of the density on a bond between two like atoms of a non-metal or metalloid to those atoms.", "Electrons between the atoms, as in an electride, count as an atom's unless the density has a maximum there.", "The remaining notes are on the crystal's structure and ground state.", "r²SCAN puts the magnetic metals Cr, Fe and Co too low in energy beside many of their compounds, so one that has been made can seem unstable, most of all where that element is among its competing phases.", "r²SCAN can give a metal moments that are too large, or that the real one lacks, and can choose the wrong order.", "r²SCAN's large moments on V made several metals' volumes over 5% too large in our tests."], "structure": {"cell": {"a": 2.952, "c": 8.826}, "sites": [["V", "1a", 0, 0, 0], ["V", "2g", 0, 0, 0.3344], ["Cr", "1d", 0.5, 0.5, 0.5], ["Mn", "2h", 0.5, 0.5, 0.1663]], "relaxed_in": "r²SCAN", "starting_structure": "a calculated one from the Alexandria database"}, "values": {"mean_charges_e": {"V": 0.57, "Cr": -0.4, "Mn": -0.66}, "charges_of_unlike_sites_e": {"V1": 0.63, "V2": 0.55}, "mean_basin_volumes_Å3": {"V": 11.3, "Cr": 13.8, "Mn": 14.6}}, "ground_state": {"method": "r²SCAN", "program": "our DFT code", "energy_above_hull_meV_per_atom": 3, "magnetic_order": "ferrimagnetic"}, "run_times": {"this_property": ["Our DFT code, r²SCAN single point with Bader charges (6 atoms, 1,152 k-points, spin-polarised): 71 s on 4 vCPUs (AMD EPYC)."]}}